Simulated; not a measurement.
{"formula": "FeIn2TeO8", "space_group": "Cmmm", "property": "shifts of the vibrations at Γ with pressure", "method": {"name": "harmonic modes at Γ, from force constants by displacements in r²SCAN+U, in cells with 2% less and more volume, with the shape and atoms relaxed, in the same magnetic order", "program": "The DFT code, with our own scripts for the modes and their slopes", "known_error": "In our only test on a metal, Sb, the slope was nearly twice the measured one, while in 14 insulators without moments, half of 62 measured slopes, all under 10 cm⁻¹ per GPa, were met within 0.4."}, "notes": ["A Grüneisen parameter is −d ln ν/d ln V, and a slope is that times the frequency over the bulk modulus, both at zero pressure and 0 K.", "In our tests, two codes' Grüneisen parameters differed by up to 0.15 for lines above 170 cm⁻¹, and mostly by up to 0.4 for those from 90 to 150, and none under 90 was compared. For a line near 90 cm⁻¹ that pressure softens fast, they were −5.9 and −4.4.", "In our tests on 20 non-magnetic metals in r²SCAN, 1.5 times the k-points along each axis changed the highest line's Grüneisen parameter by 3% or less in 18, and by 10 and 14% in the other two.", "The k-points can move a metal's low modes far: in our tests a denser mesh raised one by half in one metal, and made a large imaginary one real in another.", "Wavevectors q are in the reciprocal axes of the conventional cell.", "The values leave out spin–orbit coupling.", "The remaining notes are on the crystal's structure and ground state.", "r²SCAN+U can choose the wrong magnetic order, or give one to a crystal that really has none."], "caution": "Some of these results are doubtful; see the notes after them.", "structure": {"cell": {"a": 6.522, "b": 6.863, "c": 6.331}, "sites": [["Fe", "2a", 0, 0, 0], ["In", "4l", 0, 0.5, 0.2462], ["Te", "2d", 0, 0, 0.5], ["O", "4g", 0.2806, 0, 0], ["O", "4h", 0.2909, 0, 0.5], ["O", "8n", 0, 0.1815, 0.2627]], "relaxed_in": "r²SCAN+U (U = 2.5 eV on Fe)", "starting_structure": "a calculated one from the Alexandria database"}, "values": {"highest_mode_slope_cm-1_per_GPa": 6.6, "highest_mode_gruneisen_parameter": 1.35, "least_gruneisen_parameter_of_modes_from_50_cm-1": null, "modes": [{"frequency_cm-1": 80, "symmetry": "B1g", "allowed_in": "Raman", "gruneisen_parameter": -13.3, "slope_cm-1_per_GPa": -6.6, "kinetic_energy_and_motion": "O 100%"}, {"frequency_cm-1": 100, "symmetry": "B2g", "allowed_in": "Raman", "gruneisen_parameter": -2.3, "slope_cm-1_per_GPa": -1.4, "kinetic_energy_and_motion": "In 88%"}, {"frequency_cm-1": 115, "symmetry": "B3g", "allowed_in": "Raman", "gruneisen_parameter": null, "slope_cm-1_per_GPa": null, "kinetic_energy_and_motion": "In 70%, O 30%"}, {"frequency_cm-1": 136, "symmetry": "B2u", "allowed_in": "infrared", "gruneisen_parameter": 1.6, "slope_cm-1_per_GPa": 1.4, "kinetic_energy_and_motion": "Fe 52%, Te 41%"}, {"frequency_cm-1": 157, "symmetry": "B1u", "allowed_in": "infrared", "gruneisen_parameter": 0.9, "slope_cm-1_per_GPa": 0.9, "kinetic_energy_and_motion": "In 43%, Te 28%, Fe 23%"}, {"frequency_cm-1": 159, "symmetry": "B3g", "allowed_in": "Raman", "gruneisen_parameter": null, "slope_cm-1_per_GPa": null, "kinetic_energy_and_motion": "O 71%, In 29%; stretches Fe–O"}, {"frequency_cm-1": 184, "symmetry": "B2u", "allowed_in": "infrared", "gruneisen_parameter": 1.48, "slope_cm-1_per_GPa": 1.7, "kinetic_energy_and_motion": "O 53%, In 42%"}, {"frequency_cm-1": 214, "symmetry": "B2u", "allowed_in": "infrared", "gruneisen_parameter": -0.1, "slope_cm-1_per_GPa": -0.1, "kinetic_energy_and_motion": "O 90%"}, {"frequency_cm-1": 219, "symmetry": "B3u", "allowed_in": "infrared", "gruneisen_parameter": 0.49, "slope_cm-1_per_GPa": 0.7, "kinetic_energy_and_motion": "In 45%, O 38%, Te 17%"}, {"frequency_cm-1": 242, "symmetry": "B1g", "allowed_in": "Raman", "gruneisen_parameter": -0.18, "slope_cm-1_per_GPa": -0.3, "kinetic_energy_and_motion": "O 100%"}, {"frequency_cm-1": 263, "symmetry": "B3u", "allowed_in": "infrared", "gruneisen_parameter": 1.18, "slope_cm-1_per_GPa": 1.9, "kinetic_energy_and_motion": "Fe 41%, Te 31%, O 26%"}, {"frequency_cm-1": 263, "symmetry": "Ag", "allowed_in": "Raman", "gruneisen_parameter": 0.95, "slope_cm-1_per_GPa": 1.6, "kinetic_energy_and_motion": "In 97%"}, {"frequency_cm-1": 279, "symmetry": "B2u", "allowed_in": "infrared", "gruneisen_parameter": 1.39, "slope_cm-1_per_GPa": 2.4, "kinetic_energy_and_motion": "O 43%, Te 23%, Fe 23%"}, {"frequency_cm-1": 289, "symmetry": "B2g", "allowed_in": "Raman", "gruneisen_parameter": 0.37, "slope_cm-1_per_GPa": 0.7, "kinetic_energy_and_motion": "O 93%"}, {"frequency_cm-1": 297, "symmetry": "B1u", "allowed_in": "infrared", "gruneisen_parameter": 2.45, "slope_cm-1_per_GPa": 4.5, "kinetic_energy_and_motion": "Fe 61%, O 20%, Te 16%; stretches Fe–O"}, {"frequency_cm-1": 298, "symmetry": "Au", "allowed_in": "neither Raman nor infrared", "gruneisen_parameter": 0.23, "slope_cm-1_per_GPa": 0.4, "kinetic_energy_and_motion": "O 100%"}, {"frequency_cm-1": 373, "symmetry": "B3u", "allowed_in": "infrared", "gruneisen_parameter": 1.21, "slope_cm-1_per_GPa": 2.8, "kinetic_energy_and_motion": "O 46%, Fe 24%, Te 20%"}, {"frequency_cm-1": 377, "symmetry": "B1g", "allowed_in": "Raman", "gruneisen_parameter": 0.56, "slope_cm-1_per_GPa": 1.3, "kinetic_energy_and_motion": "O 100%"}, {"frequency_cm-1": 399, "symmetry": "B1u", "allowed_in": "infrared", "gruneisen_parameter": 1.25, "slope_cm-1_per_GPa": 3.1, "kinetic_energy_and_motion": "O 68%, Te 26%"}, {"frequency_cm-1": 419, "symmetry": "B2u", "allowed_in": "infrared", "gruneisen_parameter": 1.52, "slope_cm-1_per_GPa": 4.0, "kinetic_energy_and_motion": "O 97%; stretches Fe–O"}, {"frequency_cm-1": 450, "symmetry": "B2g", "allowed_in": "Raman", "gruneisen_parameter": 1.21, "slope_cm-1_per_GPa": 3.4, "kinetic_energy_and_motion": "O 100%"}, {"frequency_cm-1": 511, "symmetry": "Ag", "allowed_in": "Raman", "gruneisen_parameter": 1.81, "slope_cm-1_per_GPa": 5.8, "kinetic_energy_and_motion": "O 99%; stretches Fe–O"}, {"frequency_cm-1": 518, "symmetry": "B1u", "allowed_in": "infrared", "gruneisen_parameter": 1.24, "slope_cm-1_per_GPa": 4.0, "kinetic_energy_and_motion": "O 91%"}, {"frequency_cm-1": 523, "symmetry": "B3u", "allowed_in": "infrared", "gruneisen_parameter": 2.71, "slope_cm-1_per_GPa": 8.8, "kinetic_energy_and_motion": "O 76%, Fe 24%; stretches Fe–O"}, {"frequency_cm-1": 550, "symmetry": "B3g", "allowed_in": "Raman", "gruneisen_parameter": 1.93, "slope_cm-1_per_GPa": 6.6, "kinetic_energy_and_motion": "O 99%; stretches Te–O"}, {"frequency_cm-1": 556, "symmetry": "B2g", "allowed_in": "Raman", "gruneisen_parameter": 0.93, "slope_cm-1_per_GPa": 3.2, "kinetic_energy_and_motion": "O 95%"}, {"frequency_cm-1": 569, "symmetry": "Ag", "allowed_in": "Raman", "gruneisen_parameter": 4.51, "slope_cm-1_per_GPa": 16.0, "kinetic_energy_and_motion": "O 98%; stretches Fe–O"}, {"frequency_cm-1": 573, "symmetry": "B1u", "allowed_in": "infrared", "gruneisen_parameter": 1.18, "slope_cm-1_per_GPa": 4.2, "kinetic_energy_and_motion": "O 95%"}, {"frequency_cm-1": 577, "symmetry": "B2u", "allowed_in": "infrared", "gruneisen_parameter": 1.67, "slope_cm-1_per_GPa": 6.0, "kinetic_energy_and_motion": "O 88%; stretches Te–O"}, {"frequency_cm-1": 663, "symmetry": "Ag", "allowed_in": "Raman", "gruneisen_parameter": 1.63, "slope_cm-1_per_GPa": 6.7, "kinetic_energy_and_motion": "O 100%; stretches Te–O"}, {"frequency_cm-1": 678, "symmetry": "B1u", "allowed_in": "infrared", "gruneisen_parameter": 1.49, "slope_cm-1_per_GPa": 6.3, "kinetic_energy_and_motion": "O 97%; stretches Te–O"}, {"frequency_cm-1": 689, "symmetry": "B3u", "allowed_in": "infrared", "gruneisen_parameter": 1.79, "slope_cm-1_per_GPa": 7.7, "kinetic_energy_and_motion": "O 91%; stretches Te–O"}, {"frequency_cm-1": 782, "symmetry": "Ag", "allowed_in": "Raman", "gruneisen_parameter": 1.35, "slope_cm-1_per_GPa": 6.6, "kinetic_energy_and_motion": "O 100%; stretches Te–O"}], "bulk_modulus_GPa": 161, "percent_change_of_axes_for_1_percent_of_volume": {"a": 0.3, "b": 0.48, "c": 0.22}}, "ground_state": {"method": "r²SCAN+U", "program": "dft", "energy_above_hull_meV_per_atom": 124, "magnetic_order": "antiferromagnetic"}, "notes_on_the_results": {"notes": ["The lines at 115 and 159 cm⁻¹ move too unevenly on the two sides to have a single slope. Squeezing and stretching give Grüneisen parameters of 2.78 and 1.32 at 115 cm⁻¹; 8.41 and 3.42 at 159 cm⁻¹. Any other figure for such a line is the mean of the two sides', and counts as no value.", "If it's really a metal, free electrons largely hide the infrared lines.", "Its harmonic spectrum, by frozen waves, leaves it unsettled whether any mode is imaginary. The lowest came out at 16i cm⁻¹ at q = (0, 0, 1/6).", "The remaining notes are on the crystal's structure and ground state.", "The ground state's Fermi level lies about 1.1 eV below a gap of about 0.9 eV, with 2 holes between them for every 24 atoms.", "The crystal comes out as a metal with its U, which suits insulators: a U favours moments, and an order of charges or orbitals that would open a gap can be missed."]}, "run_times": {"this_property": ["r²SCAN+U relaxation in a fixed cell, 6 runs (24 atoms, 324 k-points, spin-polarised): from 41 s to 59 s (both of those: 4 steps) on 16 vCPUs (AMD EPYC), summing to 5.0 min.", "r²SCAN+U finite-difference Γ-point phonons with their ground state, 3 runs (24 atoms, 324 k-points, spin-polarised): 59 to 77 min each on 16 vCPUs (Intel Xeon), summing to 3.5 h.", "Together these used 57 vCPU-hours."]}}